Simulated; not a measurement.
{"formula": "Cs3Ac(AsO4)2", "space_group": "P-3m1", "property": "Bader charges", "method": {"name": "r²SCAN, with Bader's analysis of the density", "program": "our DFT code", "known_error": "In our tests on over 100 crystals, our DFT code's and VASP's mean charges of an element differed by 0.01 e in the median, and by about 0.3 e at most, in perchlorates, where our DFT code's match a calculation with all the electrons."}, "notes": ["Sites are numbered by element in the order of the structure's list, and are given only where an element's atoms differ by 0.05 e or more.", "A Bader charge is not an oxidation state: in a salt it's usually smaller, and in an alloy it also counts how the atoms share the space.", "Our own script averages the atoms' charges, and gives any maximum of the density on a bond between two like atoms of a non-metal or metalloid to those atoms.", "The values leave out spin–orbit coupling.", "The remaining notes are on the crystal's structure and ground state.", "The gap in r²SCAN is typically 20 to 30% too narrow, by our tests."], "values": {"mean_charges_e": {"Cs": 0.88, "Ac": 2.39, "As": 2.79, "O": -1.32}, "charges_of_unlike_sites_e": {"O1": -1.28, "O2": -1.34}, "mean_basin_volumes_Å3": {"Cs": 35.7, "Ac": 22.2, "As": 7.7, "O": 18.5}}, "structure": {"cell": {"a": 6.235, "c": 8.689}, "sites": [["Cs", "1a", 0, 0, 0], ["Cs", "2d", "1/3", "2/3", 0.2537], ["Ac", "1b", 0, 0, 0.5], ["As", "2d", "1/3", "2/3", 0.7365], ["O", "2d", "1/3", "2/3", 0.9278], ["O", "6i", 0.1855, 0.8145, 0.6674]], "relaxed_in": "r²SCAN", "starting_structure": "a calculated one from the Alexandria database"}, "ground_state": {"method": "r²SCAN", "program": "our DFT code", "energy_above_hull_meV_per_atom": 1, "magnetic_order": "none"}, "run_times": {"this_property": ["Our DFT code, r²SCAN single point with Bader charges (14 atoms, 144 k-points): 22 s on 4 vCPUs (Intel Xeon)."]}}